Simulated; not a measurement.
{"formula": "CuBr", "space_group": "F-43m", "property": "the elastic constants, and the bulk, shear and Young's moduli", "method": {"name": "small strains, starting from the crystal as relaxed in PBE+D3", "program": "our DFT code", "run_in": "PBE+D3", "as_run": ["Our DFT code strained the relaxed crystal, in PBE+D3."], "in_general": "The cell is strained slightly along each independent direction, its atoms are relaxed, and the elastic constants are read from the stresses, in the ground state's own method and magnetic order. The moduli are Hill's means for a dense polycrystal at 0 K. They say how a perfect crystal gives at first, and nothing of when it yields or breaks. Our DFT code, VASP or ABINIT gives the forces and stresses, and our own scripts fit the constants to them. Outside our DFT code they also relax the atoms, and they correct VASP's stress for its cutoff."}, "notes": ["Our DFT code strained the relaxed crystal, in PBE+D3."], "values": {"bulk_modulus_in_GPa": 51, "shear_modulus_in_GPa": 11, "Young's_modulus_in_GPa": 30}, "structure": {"cell": {"a": 5.626}, "sites": [["Cu", "4a", 0, 0, 0], ["Br", "4c", 0.25, 0.25, 0.25]], "relaxed_in": "PBE+D3", "starting_structure": "a measured one from the Crystallography Open Database"}, "notes_on_the_results": {"notes": ["Elastic constants in GPa (atoms relaxed under strains of about 1%): C₁₁ = 58.4, C₁₂ = 47.1, C₄₄ = 16.2.", "A polycrystal, by Hill's mean: bulk modulus 50.9 GPa, shear modulus 10.7 GPa, Young's modulus 29.9 GPa, Poisson's ratio 0.40."]}, "run_times": {"this_calculation": ["Our DFT code, PBE+D3 relaxation in a fixed cell for the elastic constants, 2 runs (2 atoms, 11×11×11 k-mesh, 3 steps): 10 to 48 s each on 4 vCPUs (Intel Xeon)."]}}